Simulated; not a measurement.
{"formula": "KCuAm2Se4", "space_group": "Cmcm", "property": "orbital make-up of the electronic states", "method": {"name": "r²SCAN+rVV10, with Löwdin's projections of the states", "program": "our DFT code", "known_error": "In our tests on 61 crystals, our DFT code and VASP agreed within 0.05 eV on a centre and 1 point on a share nine times in ten, but another choice of orbitals often changes a share by 10 to 60% of itself, and typically moves a centre by 0.1 eV, or by 0.3 for an early metal's d and 0.7 for a metal's p."}, "notes": ["Our DFT code projects the states on free atoms' orbitals, made orthogonal by Löwdin's method, and our own script averages over energy, so counts and shares are approximate.", "A shell's centre is the mean energy of the middle 80% of its filled states, over all its element's atoms, and its marks are the means around their 10% and 90% points. Its count includes its share of the bonds, so a formally empty shell has one too.", "Energies are from the Fermi level, and states are counted down to −12 eV, or −17 for K 3p, Am 6d and Se 4p. A shell may have gaps between its marks, so its centre is a mean and needn't be a level. Weight in a distant band can pull a mark far out, and the centre too.", "In reality the 5f states of Am are much changed by spin–orbit coupling and by correlation, which are left out, so their figures are only a rough guide.", "Densities of states are of both spins, and are converged to about 5%, except beside narrow peaks and in dips. Those at the Fermi level are averaged over about 0.1 eV, so beside a steep edge they take in its tail.", "The empty d shell of K isn't projected on, though those of Ca, Sr and Ba are. So the other atoms' figures take in part of that weight, and can read up to about a fifth higher than they would beside one of those three.", "The rest of the states lies in shells that aren't named, such as most elements' outer s, or in no orbital, as between the atoms. Most metals' empty p shells aren't projected on, so their neighbours' counts and shares take in part of that weight.", "The d shell of Am is wide enough to take in part of the neighbours' states, so its weight in the filled states and at the Fermi level can be too high.", "These states are calculated without spin–orbit coupling, which would split Se 4p.", "The remaining notes are on the crystal's structure and ground state.", "Nearly all the compounds of Am from which the hull is built are copies of like elements' compounds, so a missing competing phase is likelier than usual.", "A partly filled 5f shell has several states in r²SCAN, and a calculation can end in one that is up to 0.1 eV per atom above the lowest, with another gap and another ranking of the magnetic orders. In our tests against measurement, r²SCAN bound trivalent americium too weakly, by about 0.8 eV for each Am atom, and tetravalent by 0.4. So it can make americium divalent where it really isn't.", "The ground state's moments on americium are the spins alone, without the orbital moments that spin–orbit coupling brings. In trivalent americium, the usual kind, the orbital moment cancels the spin, so americium may really have no moment.", "r²SCAN puts the filled 5f levels of americium too high and the empty ones too low, which can close a gap, and then makes its magnetic order unreliable.", "r²SCAN+rVV10 can give a metal moments that are too large, or that the real one lacks, and can choose the wrong order."], "caution": "The crystal's structure or ground state is in some doubt; see the notes after the results.", "structure": {"cell": {"a": 4.162, "b": 14.169, "c": 14.31}, "sites": [["K", "4c", 0, 0.1087, 0.25], ["Cu", "4c", 0, 0.8404, 0.25], ["Am", "8f", 0, 0.3657, 0.0604], ["Se", "4a", 0, 0, 0], ["Se", "4c", 0, 0.4322, 0.25], ["Se", "8f", 0, 0.2646, 0.6157]], "relaxed_in": "r²SCAN+rVV10", "starting_structure": "a guess, made by putting other elements into another crystal's structure, with its cell estimated from like compounds, by learned potentials and a fit to DFT's volumes"}, "values": {"filled_shells": {"K 3p": {"electrons_per_atom": 6.0, "centre_eV": -13.84, "lower_mark_eV": -14.0, "upper_mark_eV": -13.5}, "Cu 3d": {"electrons_per_atom": 9.7, "centre_eV": -2.27, "lower_mark_eV": -3.6, "upper_mark_eV": -1.0}, "Am 6d": {"electrons_per_atom": 2.0, "centre_eV": null, "lower_mark_eV": null, "upper_mark_eV": -1.3}, "Am 5f": {"electrons_per_atom": 6.5, "centre_eV": -0.63, "lower_mark_eV": -1.5, "upper_mark_eV": -0.3}, "Se 4p": {"electrons_per_atom": 4.6, "centre_eV": -2.67, "lower_mark_eV": -4.2, "upper_mark_eV": -1.1}}, "states_at_the_fermi_level_per_eV_per_atom": 0.64, "mean_states_per_eV_per_atom_in_ranges_from_the_fermi_level": {"−1.5 to 0 eV": 1.51, "−0.3 to 0 eV": 0.83, "0 to 0.3 eV": 0.51, "0 to 1.5 eV": 0.17}, "shares_at_the_fermi_level_percent": {"Am 5f": 64, "Se 4p": 24, "Cu 3d": 5, "Am 6d": 4, "the rest": 3}, "states_at_the_fermi_level_per_eV_per_atom_of_its_element": {"Cu 3d": 0.27, "Am 6d": 0.093, "Am 5f": 1.65, "Se 4p": 0.31}}, "ground_state": {"method": "r²SCAN+rVV10", "program": "our DFT code", "energy_above_hull_meV_per_atom": 0, "magnetic_order": "ferromagnetic"}, "notes_on_the_results": {"notes": ["Part of Am 6d lies far down, among the s bands, which pull its lower mark down to −12.7 eV, and can pull its centre too, which comes out at −4.37 eV, so neither is given as a value.", "Within 1.5 eV of the Fermi level the density of states, per eV and atom and averaged over about 0.1 eV, is highest (3.70) at −0.60 eV. It stays above half of that from −0.78 to −0.43 eV. Unaveraged, it is under 0.002, as in a gap or a very light band, from about +0.92 to +1.22 eV.", "The remaining notes are on the crystal's structure and ground state.", "Spin–orbit coupling takes the ground state's density of states at the Fermi level from 0.64 to 0.89 per eV per atom. So large a change may come from a sharp peak, and is then unreliable."]}, "run_times": {"this_property": ["Our DFT code, r²SCAN+rVV10 single point with density of states (16 atoms, 243 k-points, 1,445-point k-mesh for the density of states, spin-polarised): 7.3 min on 16 vCPUs (Intel Xeon)."]}}